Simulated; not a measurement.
{"formula": "PdCrO2", "space_group": "R-3m", "property": "the elastic constants, and the bulk, shear and Young's moduli", "method": {"name": "small strains, starting from the crystal as relaxed in revTPSS", "program": "VASP 6.6.1", "run_in": "revTPSS", "as_run": ["VASP strained the relaxed crystal, in revTPSS."], "in_general": "The cell is strained slightly along each independent direction, its atoms are relaxed, and the elastic constants are read from the stresses, in the ground state's own method and magnetic order. The moduli are Hill's means for a dense polycrystal at 0 K. They say how a perfect crystal gives at first, and nothing of when it yields or breaks. Our DFT code, VASP or ABINIT gives the forces and stresses, and our own scripts fit the constants to them. Outside our DFT code they also relax the atoms, and they correct VASP's stress for its cutoff.", "caveats": ["The ground state's runs didn't search the filling of the open d or f shell, so a state of lower energy, perhaps with a gap, may have been missed."]}, "notes": ["VASP strained the relaxed crystal, in revTPSS."], "structure": {"cell": {"a": 2.889, "c": 18.322}, "sites": [["Pd", "3a", 0, 0, 0], ["Cr", "3b", 0, 0, 0.5], ["O", "6c", 0, 0, 0.1099]], "relaxed_in": "revTPSS", "starting_structure": "a calculated one from the Materials Project"}, "values": {"bulk_modulus_in_GPa": null, "shear_modulus_in_GPa": null, "Young's_modulus_in_GPa": null}, "notes_on_the_results": {"notes": ["Stiffness: no result. A strained cell's calculation didn't finish."]}, "run_times": {"this_calculation": ["The learned potential PET-OMat, finite-difference Hessian to precondition DFT's relaxation, 3 runs (16 atoms): 9 s each on 4 vCPUs (Intel Xeon), summing to 27 s.", "VASP, revTPSS relaxation in a fixed cell for the elastic constants, 2 runs (16 atoms, 1,100 k-points, spin-polarised): 1.9 h (4 steps) and 2.5 h (6 steps) on 32 vCPUs (AMD EPYC).", "VASP, revTPSS relaxation in a fixed cell for the elastic constants, unfinished (16 atoms, 1,100 k-points, spin-polarised): 5.0 h on 32 vCPUs (AMD EPYC).", "Together these used 302 vCPU-hours."]}}